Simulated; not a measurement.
{"formula": "Sr5OS4", "space_group": "I4", "property": "electric field gradients and quadrupole couplings", "method": {"name": "r²SCAN+rVV10", "program": "dft", "known_error": "In our tests on 74 crystals, 83 quadrupole couplings of various elements lay typically 10% from the measured ones, and within 25% four times in five, though small ones can be far off."}, "notes": ["The gradients are for atoms at rest. Vzz is the tensor's principal value of largest size. A coupling is the size of eQVzz/h, for the isotope's tabulated quadrupole moment Q (Stone, IAEA, INDC(NDS)-0833, 2021). A site's number counts its element's sites in the structure's order.", "The remaining notes are on the crystal's structure and ground state.", "The gap in r²SCAN+rVV10 is typically 20 to 30% too narrow, by our tests."], "values": {"sites": {"Sr1": {"Vzz_1e21_V_per_m2": 4.52, "asymmetry": 0.0, "isotope": "87Sr", "quadrupole_coupling_size_MHz": 33.3, "highest_NQR_line_MHz": 5.55}, "Sr2": {"Vzz_1e21_V_per_m2": 1.84, "asymmetry": 0.41, "isotope": "87Sr", "quadrupole_coupling_size_MHz": 13.6, "highest_NQR_line_MHz": 2.23}, "O": {"Vzz_1e21_V_per_m2": -0.3, "asymmetry": 0.0, "Vzz_axis": "along c (towards a neighbouring Sr)", "isotope": "17O", "quadrupole_coupling_size_MHz": 0.186, "highest_NQR_line_MHz": 0.056}, "S": {"Vzz_1e21_V_per_m2": -1.06, "asymmetry": 0.28, "isotope": "33S", "quadrupole_coupling_size_MHz": 1.78, "highest_NQR_line_MHz": 0.9}}}, "structure": {"cell": {"a": 9.22, "c": 5.959}, "sites": [["Sr", "2a", 0, 0, 0], ["Sr", "8c", 0.0906, 0.2784, 0.4559], ["O", "2a", 0, 0, 0.415], ["S", "8c", 0.0955, 0.2992, 0.9536]], "relaxed_in": "r²SCAN+rVV10", "starting_structure": "a calculated one from the Alexandria database"}, "ground_state": {"method": "r²SCAN+rVV10", "program": "dft", "energy_above_hull_meV_per_atom": 81, "magnetic_order": "none"}, "notes_on_the_results": {"notes": ["By Löwdin's projections, O's p orbital along the axis of Vzz holds 1.67 electrons, and the two across it 1.67 each on average. These counts move charge from anions to cations, so they compare only between sites with like neighbours, and to about 0.03 electron. In our tests an imbalance of under 0.2 electron followed the gradient poorly."]}, "run_times": {"this_property": ["r²SCAN+rVV10 single point with electric field gradients (10 atoms, 160 k-points): 24 s on 4 vCPUs (AMD EPYC).", "r²SCAN+rVV10 single point (10 atoms, 160 k-points): 25 s on 4 vCPUs (AMD EPYC).", "Together these used 3.3 vCPU-minutes."]}}